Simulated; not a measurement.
{"film": "amorphous In–Ga–Zn oxide (In:Ga:Zn = 1:1:4)", "defect": "one added H", "method": "Plane-wave PAW DFT in VASP 6.6.1, with the potentials In_d, Ga_d_GW, Zn, O and H, at 450 eV, in a periodic amorphous cell of about 72 metal atoms, made self-consistent at the one k-point (¼, ¼, ¼). Each run begins with a rough one in PBEsol, which in a charged cell gives a BRMIX warning, as it starts from neutral atoms. Every run is a single point at a structure that r²SCAN relaxed in our DFT code, in a cell that a learned potential had quenched. A defect's structure is a minimum from a search about one site. It needn't be the lowest there, nor its charge the stable one. The cell has one defect for about 100 O, and a uniform background cancels any charge. Its O are matched to the perfect film's by the least movement, which also names any vacant site, and a distance from the defect is from the nearest of that site and its H. r²SCAN and LAK are meta-GGAs, and HSE06 is a screened hybrid. A shift is a core electron's binding energy, as XPS sees it, less its element's mean in the perfect cell. An initial-state shift has no hole, and is that of the depth of r²SCAN's 1s level, for the metals too. A shift with the hole comes from the cost in total energy of taking an electron from one atom's O 1s, In 3d, Ga 2p or Zn 2p shell and out of the cell, while the valence electrons relax, without spin, and the atoms and the other core electrons are held. That cost less the 1s level's depth is set against its mean over eight O, or two atoms of that metal, drawn at random from the perfect cell, and the difference is added to the initial-state shift. A defect's cell is aligned with the perfect one on the levels of the half of the atoms that lie furthest from the defect. The atoms described are any hydroxyl's O, the nearest metal to any H on metal and, where electrons are trapped, the nearby metal or pair of metals whose spheres gain most s electrons in r²SCAN. Beside an H, those must also match the metals that hold the electrons in our DFT code. If that leaves no O or no metal, the most changed one is added, which is that within 4 Å whose 1s level the defect moves most, up or down. In, Ga and Zn count as bonded to O within 2.65, 2.35 and 2.5 Å, and to H within 2.45, 2.2 and 2.25, and H to O within 1.3.", "film's_making": "The film is modelled by 6 cubic, periodic and stoichiometric cells of 156 atoms, with no surface and no hydrogen of their own. A learned potential cooled each from a melt, at 10 K/ps from 1,900 to 700 K, at no pressure. 2 more of this film's cells were dropped for beginning to crystallise. r²SCAN relaxed the cells to zero pressure, though a cube keeps a shear stress of about 1 GPa, and aged them: it put a vacancy (neutral, and +2) or a proton at each O, or a hydride beside each metal atom, relaxed, undid that and relaxed again, and kept any form that was over 0.04 eV lower with no O–O or metal–metal bond. A wider search can still find lower ones. A sputtered or ALD film isn't made so, and its structure may differ.", "known_errors": "An initial-state shift can have the wrong sign beside a defect: in our first 450 or so defects, r²SCAN's hole added 0.4 to 1.0 eV at a hydroxyl, and took 0.3 to 1.0 eV from a metal with trapped electrons, 0.2 ± 0.1 from a hydride's metal and 0.1 ± 0.2 from an O beside a vacancy. Beside a charged defect that was alone, with no free carriers, the shifts would be roughly 0.2 eV higher for each positive charge and lower for each negative one, which can be 100% of them, and that isn't added. The few drawn atoms leave the zero of the shifts with a hole unsure by about 0.04 eV, or 8% of a shift of 0.5 eV. In five defects' cells, a cutoff of 600 eV or four k-points moved r²SCAN's shifts by at most 0.01 eV, or 2% of their mean size. Between gases, such shifts were within about 5% of those of PySCF with all electrons, though each metal had only two or three gases. No larger cell was tried, and no second code has repeated a film.", "lab_check": "Against hydroxyls' measured O 1s shifts in eight crystalline hydroxides and oxyhydroxides, r²SCAN's were 14% (0.16 eV) off on average, mostly too small, which passes our bar of 25%. LAK's and HSE06's were 12% off. In amorphous InGaZnO₄, ZnGa₂O₄ and ZnAl₂O₄, seven separations of O 1s from a metal's line, less the same in that metal's own oxide, were 92% (0.23 eV) off in r²SCAN, which misses that bar, though the sources themselves scatter by 0.1 to 0.3 eV. The shifts of metal–metal bonds in GaSe and InSe had the right sign and were 33% too small, but are too few for a test. No shift at a vacancy or a hydride was checked.", "series": "XPS shifts: added H atoms in amorphous In–Ga–Zn oxide (In:Ga:Zn = 1:1:4)", "cell": {"name": "cell 6, site 118, from a later search", "atoms_with_no_defect": "In12 Ga12 Zn48 O84", "side_Å": 12.51, "film's_density_g/cm³": 5.7}, "charge": "+1", "hydrogen_is": "a hydroxyl", "atoms_within_4_Å_of_the_defect_or_described_below,_by_their_numbers_in_this_cell,_xyz_in_Å": "H 156: 0.00 0.00 0.00; O 149: 0.42 -0.69 -0.59; O 144: -1.06 0.98 0.84; Zn 58: -1.30 -1.94 -0.60; Zn 51: 0.67 1.63 1.68; Zn 55: -1.84 1.26 -1.00; Zn 37: 0.58 -0.11 -2.52; In 7: 2.49 -0.95 -0.12; O 104: -0.73 -2.36 1.28; O 155: 2.41 0.58 1.34; O 154: -2.53 -0.55 -1.12; O 127: -0.38 1.59 -2.32; In 2: -1.61 -0.36 2.40; O 116: 1.06 2.87 0.25; O 88: 0.19 0.34 3.24; Ga 20: 0.80 2.80 -1.54; O 79: 2.49 -0.45 -2.24; O 151: 2.16 -2.09 1.78; O 94: -0.60 -2.60 -2.28; Zn 42: 1.92 -0.53 3.02; Ga 15: 0.83 -3.35 1.39; In 10: -2.07 2.90 1.61", "about_this_form": ["The film doesn't go back once this defect is undone, so its changes include a lasting rearrangement."], "atoms": [{"line": "O 1s of atom 149", "is": "a hydroxyl's O", "neighbours_(and_how_many_O_each_metal_has)": "Zn at 2.03 Å (4 O), Zn at 2.12 Å (5 O), In at 2.14 Å (5 O); H at 0.995 Å", "from_the_defect_Å": 1.0, "in_the_perfect_film": "Zn at 2.00 Å (4 O), Zn at 2.00 Å (5 O), In at 2.08 Å (5 O), Ga at 2.15 Å (5 O)", "moved_from_there_Å": 1.16, "initial-state_shift_in_r²SCAN_eV": 0.45, "of_which_the_change_from_the_perfect_film_eV": 0.53, "shift_with_the_hole_eV": {"r²SCAN": 0.97, "LAK": 1.09, "HSE06": 0.97}}, {"line": "In 3d of atom 7", "is": "the most changed metal within 4 Å", "neighbours": "O at 2.11, 2.12, 2.14, 2.18 and 2.24 Å; nearest metal Zn at 3.13 Å", "from_the_defect_Å": 2.67, "in_the_perfect_film": "O at 2.08, 2.10, 2.11, 2.21 and 2.28 Å; nearest metal Zn at 3.06 Å", "moved_from_there_Å": 0.13, "initial-state_shift_in_r²SCAN_eV": 0.26, "of_which_the_change_from_the_perfect_film_eV": 0.18, "shift_with_the_hole_eV": {"r²SCAN": 0.26, "LAK": 0.28, "HSE06": 0.3}}], "other_atoms_within_4_Å": {"columns": "the atom (and its neighbours), its distance from the defect in Å, its initial-state shift in r²SCAN, and the change in that from the perfect film, in eV", "rows": ["O 144 (In2Zn2) 1.67 -0.47 0.18", "Zn 58 (5 O) 2.41 0.02 -0.10", "Zn 51 (5 O) 2.43 -0.47 0.10", "Zn 55 (4 O) 2.45 -0.02 0.12", "Zn 37 (4 O) 2.59 0.46 0.03", "O 104 (InGaZn2) 2.79 0.40 -0.03", "O 155 (InZn3) 2.81 -0.15 -0.14", "O 154 (GaZn2) 2.82 0.06 -0.06", "O 127 (InGaZn2) 2.84 0.19 -0.12", "In 2 (6 O) 2.91 -0.13 0.07", "O 116 (GaZn2) 3.07 -0.58 0.08", "O 88 (InZn3) 3.27 -0.33 -0.01", "Ga 20 (4 O) 3.30 -0.34 0.06", "O 79 (InZn3) 3.38 0.49 0.25", "O 151 (InGaZn2) 3.49 0.34 0.06", "O 94 (Ga2Zn, was Ga2Zn2) 3.51 0.35 0.42", "Zn 42 (4 O) 3.61 -0.19 -0.07", "Ga 15 (4 O) 3.71 0.34 0.10", "In 10 (5 O) 3.91 -0.18 0.12"]}, "initial-state_shifts_in_r²SCAN_of_the_cell's_83_O_other_than_a_hydroxyl's": {"mean_change_from_the_perfect_film_of_the_10_within_4_Å_eV": 0.06, "greatest_eV": {"here": 0.64, "at_the_same_sites_in_the_perfect_film": 0.64}, "number_over_+0.8_eV": {"here": 0, "at_the_same_sites_in_the_perfect_film": 0}}, "rough_addition_to_the_shifts_beside_the_defect_if_it_were_alone,_with_no_background_or_free_carriers,_as_a_point_charge_in_the_film's_calculated_static_permittivity_eV": 0.22, "mean_seconds_for_one_hole_on_16_vCPUs,_with_the_last_two_starting_from_r²SCAN's_orbitals": {"the start in PBEsol": 240, "r²SCAN": 405, "LAK": 395, "HSE06": 2527}, "run_times": ["r²SCAN ground state, with core levels and field gradients, in VASP, 2 runs (156 to 157 atoms): 559 to 728 s each on 16 vCPUs (AMD EPYC, Intel Xeon).", "single points with a core hole in r²SCAN, then LAK, then HSE06, in VASP, 2 runs (157 atoms): 3,553 to 3,584 s each on 16 vCPUs (AMD EPYC, Intel Xeon).", "LAK ground state, with core levels and field gradients, in VASP (157 atoms): 485 s on 16 vCPUs (Intel Xeon).", "HSE06 ground state, with core levels and field gradients, in VASP (157 atoms): 5,006 s on 16 vCPUs (AMD EPYC)."]}